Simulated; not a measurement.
{"material": "amorphous B₆₀H₃₄Si₆ at 1.976 g/cm³", "family": "covalent amorphous films", "design": {"base": "B", "second": "H", "second_percent": 34, "third": "Si", "third_percent": 6, "fourth": null, "fourth_percent": 0, "packing": 97}, "nominal_atomic_percent": {"B": 60.0, "H": 34.0, "Si": 6.0}, "method": "Learned potentials (NEPs) cooled 6 melts of about 131 atoms (starting temperature 2000 to 2400 K) at 4.4 to 5.2 K/ps, at the design's density. Of several coolings of each, the amorphous one of lowest energy was annealed by the learned potential PET-MAD. The amorphous ones were 6 from NEP89. r²SCAN+rVV10 then relaxed each glass's atoms at 0 K. Springs hindered gas molecules from forming while it was hot, and where there is Si they also hinder any O from bonding to C or H. The density is an input. So fast a quench leaves far more dangling bonds than a real film has, and the composition may really crystallise or unmix. VASP then calculated the cells in r²SCAN+rVV10 at one k-point, without spin. A cell counts as relaxed if no force is over 0.15 eV/Å. A learned potential proposes how the ions follow a strain or a field, and directions in which it slides are pinned. That can leave one cell's modulus a fifth too high. The moduli are Voigt's averages, an upper bound. Neighbours are counted within 0.4 Å of the sum of their covalent radii but not across four-membered rings, and their means are over the atoms other than hydrogen. The mean bond length averages each kind of bond's median, and leaves out bonds to hydrogen. The formation energy is from the elements' crystals and molecules, whose runs had their own cutoff and k-meshes, with no correction. The electrons' responses are plain r²SCAN's. The spectrum is of independent electrons on a finer mesh, with the empty bands raised by HSE06's shift. The index is at 633 nm, from ε∞ in a finite field, with that spectrum's dispersion. A defect's absorption can pull a cell's index below √ε∞.", "check_against_measurements": {"summary": "Against measurements on deposited films, at their measured densities, this method's mean error, and its root-mean-square error in a change, were: Young's modulus 15% high and 31% (9 cases, and 4 with no value); index 31% high and 76% (10 cases, and 7 with no value); dielectric constant κ 4% low and 23% (13 cases, and 1 with no value). Over amorphous materials of all sorts, they were 1% high and 2% for 50 bond lengths, and 1% high and 13% for 53 coordination numbers. The index did no better than predicting no change. No formation energy or thermal conductivity was compared.", "properties": {"Young's modulus": {"bar": "missed, with an error in a change of 31%, against a bar of 22% and 143% for predicting no change", "least_change_taken_as_resolved": "37%"}, "dielectric constant κ": {"bar": "missed, with an error in a change of 23%, against a bar of 15% and 40% for predicting no change", "least_change_taken_as_resolved": "27%"}, "mean bond length": {"bar": "missed, with an error in a change of 2.7% among films, against a bar of 2% and 22% for predicting no change", "least_change_taken_as_resolved": "4%"}, "mean coordination number": {"bar": "missed, with an error in a change of 13% (15% among films), against a bar of 10% and 69% for predicting no change", "least_change_taken_as_resolved": "17%"}}, "failed": {"refractive index": "an error in a change of 76%, against a bar of 3.5% and 18% for predicting no change"}}, "density_g_per_cm3": {"mean": 1.976, "standard_error": 0.0, "cells": 6}, "youngs_modulus_gpa": {"mean": 168.592, "standard_error": 4.947, "cells": 5}, "refractive_index": {"mean": 2.897, "standard_error": 0.111, "cells": 3}, "static_dielectric_constant": {"mean": 9.579, "standard_error": 0.295, "cells": 3}, "mean_coordination": {"mean": 5.944, "standard_error": 0.027, "cells": 6}, "mean_bond_length_angstrom": {"mean": 1.802, "standard_error": 0.004, "cells": 6}, "formation_energy_ev_per_atom": {"mean": 0.085, "standard_error": 0.003, "cells": 6}, "pressure_gpa": {"mean": 7.526, "standard_error": 0.784, "cells": 6}, "reuss_lower_bound_on_youngs_modulus_gpa": 155.522, "neighbours": {"B": {"B": {"number": 5.257, "median_distance_angstrom": 1.775}, "H": {"number": 0.561, "median_distance_angstrom": 1.187}, "Si": {"number": 0.297, "median_distance_angstrom": 2.014}}, "H": {"B": {"number": 0.989, "median_distance_angstrom": 1.187}, "Si": {"number": 0.176, "median_distance_angstrom": 1.662}}, "Si": {"B": {"number": 2.979, "median_distance_angstrom": 2.014}, "H": {"number": 1.0, "median_distance_angstrom": 1.662}, "Si": {"number": 0.255, "median_distance_angstrom": 2.356}}}, "notes_on_the_results": {"remarks": ["Cell 1 gave no elastic constants. The learned potential, which proposes the ions' moves, kept sliding into other minima.", "Cell 3 gave no response to a field. Its ε∞ was very uneven or far too large, as a level in the gap can make it, and is left out.", "HSE06's highest filled and lowest empty levels at Γ, which may be a defect's, lie 1.50, 1.29, 0.94, 1.00 eV apart in the cells. It puts the six levels on each side of the gap 0.60 eV further apart, on average, than r²SCAN does.", "The cells' own indices are 3.026, 2.985, 2.665.", "These cells' mean spectrum absorbs at the index's wavelength (α is about 70,000 cm⁻¹), so that figure is the real part."]}, "run_times": ["melt and quenches on learned NEPs in LAMMPS, and an anneal on PET-MAD-S 1.6, 6 runs (129 to 132 atoms): 6,360 to 11,001 s each on 4 vCPUs (AMD EPYC, Intel Xeon).", "r²SCAN+rVV10 relaxation in VASP, 6 runs (129 to 132 atoms): 444 to 941 s each on 16 vCPUs (AMD EPYC, Intel Xeon).", "r²SCAN response to a field in VASP, 4 runs (130 to 132 atoms): 635 to 1,255 s each on 16 vCPUs (AMD EPYC).", "r²SCAN+rVV10 force constants in VASP, 4 runs (130 to 132 atoms): 451 to 793 s each on 16 vCPUs (AMD EPYC, Intel Xeon).", "r²SCAN+rVV10 elastic constants in VASP, with no result: 749 s on 16 vCPUs (AMD EPYC).", "HSE06 levels in VASP, 4 runs (130 to 132 atoms): 36 to 74 s each on 16 vCPUs (AMD EPYC, Intel Xeon).", "r²SCAN optical spectrum in VASP, 4 runs (130 to 132 atoms): 183 to 390 s each on 16 vCPUs (AMD EPYC).", "r²SCAN+rVV10 elastic constants in VASP, 5 runs (129 to 132 atoms): 695 to 1,618 s each on 16 vCPUs (AMD EPYC)."]}